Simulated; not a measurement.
{"formula": "Be3Al2Si6O18", "space_group": "P6/mcc", "property": "the elastic constants, and the bulk, shear and Young's moduli", "method": {"name": "small strains, starting from the crystal as relaxed in rVV10", "program": "VASP 6.6.1", "run_in": "rVV10", "as_run": ["VASP strained the relaxed crystal, in rVV10."], "in_general": "The cell is strained slightly along each independent direction, its atoms are relaxed, and the elastic constants are read from the stresses, in the ground state's own method and magnetic order. The moduli are Hill's means for a dense polycrystal at 0 K. They say how a perfect crystal gives at first, and nothing of when it yields or breaks. Our DFT code, VASP or ABINIT gives the forces and stresses, and our own scripts fit the constants to them. Outside our DFT code they also relax the atoms, and they correct VASP's stress for its cutoff."}, "notes": ["VASP strained the relaxed crystal, in rVV10."], "values": {"bulk_modulus_in_GPa": 169, "shear_modulus_in_GPa": 72, "Young's_modulus_in_GPa": 188}, "structure": {"cell": {"a": 9.322, "c": 9.275}, "sites": [["Be", "6f", 0.5, 0, 0.25], ["Al", "4c", "1/3", "2/3", 0.25], ["Si", "12l", 0.1155, 0.3872, 0], ["O", "12l", 0.0735, 0.7644, 0], ["O", "24m", 0.1449, 0.4985, 0.1457]], "relaxed_in": "rVV10", "starting_structure": "a measured one from the Crystallography Open Database"}, "notes_on_the_results": {"notes": ["Elastic constants in GPa (atoms relaxed under strains of about 1%, x along a and y in the plane of a and b): C₁₁ = 286, C₁₂ = 121, C₁₃ = 113, C₃₃ = 261, C₄₄ = 59.3.", "A polycrystal, by Hill's mean: bulk modulus 169 GPa, shear modulus 71.7 GPa, Young's modulus 188 GPa, Poisson's ratio 0.31."]}, "run_times": {"this_calculation": ["The learned potential PET-OMat, finite-difference Hessian to precondition DFT's relaxation, 5 runs (58 atoms): 10 to 22 s each on 4 vCPUs (AMD EPYC), summing to 78 s.", "VASP, rVV10 relaxation in a fixed cell for the elastic constants, 5 runs (58 atoms, 4×4×4 k-mesh): from 9.9 min (2 steps) to 38 min (3 steps) on 32 vCPUs, summing to 97 min.", "Together these used 52 vCPU-hours."]}}